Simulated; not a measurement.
{"formula": "C16H16", "space_group": "P2_1/c", "property": "Bader charges", "method": {"name": "r²SCAN+rVV10, with Bader's analysis of the density", "program": "our DFT code", "known_error": "In our tests on over 100 crystals, our DFT code's and VASP's mean charges of an element differed by 0.01 e in the median, and by about 0.3 e at most, in perchlorates, where our DFT code's match a calculation with all the electrons."}, "notes": ["Sites are numbered by element in the order of the structure's list, and are given only where an element's atoms differ by 0.05 e or more.", "A Bader charge is not an oxidation state: in a salt it's usually smaller, and in an alloy it also counts how the atoms share the space.", "Our own script averages the atoms' charges, and gives any maximum of the density on a bond between two like atoms of a non-metal or metalloid to those atoms.", "The remaining notes are on the crystal's structure and ground state.", "In a crystal of molecules, the gap in r²SCAN+rVV10 was typically 35 to 45% narrower than by G₀W₀ in our tests."], "caution": "The crystal's structure or ground state is in some doubt; see the notes after the results.", "structure": {"cell": {"a": 4.729, "b": 12.163, "c": 9.144, "beta": 94.18}, "sites": [["C", "4e", 0.0901, 0.2032, 0.4882], ["C", "4e", 0.0893, 0.6877, 0.8976], ["C", "4e", 0.0926, 0.0079, 0.4422], ["C", "4e", 0.1805, 0.5844, 0.8609], ["C", "4e", 0.1845, 0.1159, 0.4095], ["C", "4e", 0.3362, 0.0465, 0.1706], ["C", "4e", 0.3697, 0.5681, 0.7371], ["C", "4e", 0.3835, 0.1323, 0.2911], ["H", "4e", 0.1222, 0.0555, 0.1167], ["H", "4e", 0.1589, 0.2143, 0.9619], ["H", "4e", 0.1548, 0.7583, 0.8355], ["H", "4e", 0.325, 0.6321, 0.6545], ["H", "4e", 0.3603, 0.2155, 0.2473], ["H", "4e", 0.3976, 0.6251, 0.1611], ["H", "4e", 0.4084, 0.0792, 0.7212], ["H", "4e", 0.4868, 0.059, 0.087]], "relaxed_in": "r²SCAN+rVV10", "starting_structure": "a measured one from the Crystallography Open Database"}, "values": {"mean_charges_e": {"C": -0.02, "H": 0.02}, "charges_of_unlike_sites_e": {"C1": -0.05, "C2": -0.05, "C3": -0.04, "C4": -0.03, "C5": -0.03, "C6": 0.03, "C7": 0.02, "C8": 0.02, "H1": -0.02, "H2": 0.03, "H3": 0.04, "H4": 0.01, "H5": 0.02, "H6": 0.03, "H7": 0.03, "H8": 0.0}, "mean_basin_volumes_Å3": {"C": 9.4, "H": 6.8}}, "ground_state": {"method": "r²SCAN+rVV10", "program": "our DFT code", "energy_above_hull_meV_per_atom": 90, "magnetic_order": "none"}, "notes_on_the_results": {"notes": ["The remaining notes are on the crystal's structure and ground state.", "Its volume ends 7% smaller than in the measured structure from which it began. The calculation leaves out thermal and zero-point expansion.", "Another structure of this formula, one from the Materials Project in space group P-3m1, whose strongest bonds, judged by their lengths, form layers, lies 50 meV per atom below the crystal."]}, "run_times": {"this_property": ["Our DFT code, r²SCAN+rVV10 single point with Bader charges (64 atoms, 72 k-points): 30 s on 16 vCPUs (Intel Xeon)."]}}